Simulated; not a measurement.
{"formula": "LaGa2", "space_group": "P6/mmm", "property": "surface energy and work function", "of": {"face": "(1 0 -1 0)", "termination": "half a plane of La, with Ga at 1.24 Å beneath it as cut"}, "method": {"name": "r²SCAN on a slab", "program": "dft", "known_error": "In our r²SCAN tests, work functions were 0.2 eV too low on average and up to 0.7 (37 faces of 16 crystals), and five elements' mean surface energies within 21% of measurement; compounds' are untested."}, "notes": ["The surface stress is rough: in our test on one face of a metal, it went from 0.8 to 1.9 N/m with the mesh and the thickness.", "The cut leaves half of one plane on each side, and a face that ends in a whole plane can have very different values.", "The cut breaks 31.1 La–Ga (3.35 Å) and 5.2 Ga–Ga (2.48 Å) bonds per nm², for the two new faces together.", "The slab is bare and stoichiometric. A learned potential (PET-OMat) chose its cut and starting positions, from which r²SCAN relaxed it. A reconstruction may have been missed, and no other thickness was tried."], "values": {"surface_energy_J_per_m2": 1.33, "work_function_eV": 2.64, "tensile_surface_stress_averaged_over_directions_N_per_m": 0.3, "outer_atoms_move_out_from_slab_middle_A": {"La": -0.13}}, "structure": {"cell": {"a": 4.296, "c": 4.49}, "sites": [["La", "1a", 0, 0, 0], ["Ga", "2d", "1/3", "2/3", 0.5]], "relaxed_in": "r²SCAN", "starting_structure": "a measured one from the Crystallography Open Database", "slab": {"atoms": 24, "thickness_A": 14.9, "surface_cell": {"a": 4.3, "b": 8.98, "gamma": 90.0}}}, "ground_state": {"method": "r²SCAN", "program": "dft", "energy_above_hull_meV_per_atom": 0, "magnetic_order": "none"}, "run_times": {"this_property": ["The learned potential PET-OMat, first guess at the structure, which DFT may not use (3 atoms): 7 s on 4 vCPUs (Intel Xeon).", "The learned potential PET-OMat, screening and relaxations of candidate slabs, 3 runs (at most 112 atoms): from 23 s (1 face) to 1.8 min (12 faces) on 16 vCPUs (AMD EPYC), summing to 2.6 min.", "r²SCAN relaxation in a fixed cell, 3 runs (cell with vacuum): from 10 s (12 atoms, 81 k-points, 4 steps) to 51 s (24 atoms, 45 k-points, 6 steps) on 16 vCPUs (AMD EPYC), summing to 1.8 min.", "r²SCAN single point, 2 runs (cell with vacuum): 27 s (15 atoms, 169 k-points) and 63 s (24 atoms, 91 k-points) on 16 vCPUs (AMD EPYC).", "r²SCAN single point, 4 runs: from 8 s (3 atoms, 2,535 k-points) to 57 s (3 atoms, 3,887 k-points) on 4 vCPUs (AMD EPYC), summing to 2.2 min.", "Together these used 1.7 vCPU-hours.", "These runs were for 3 cuts of its faces together."]}}